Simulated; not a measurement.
{"material": "amorphous Ge₁₀Se₅₇S₃₃", "family": "selector and phase-change alloys", "design": {"base": "Se", "second": "Ge", "second_percent": 10, "third": "S", "third_percent": 33, "fourth": null, "fourth_percent": 0}, "nominal_atomic_percent": {"Ge": 10.0, "S": 33.0, "Se": 57.0}, "method": "One cell of this glass, which learned potentials quenched from the melt and DFT then relaxed. One cell's values scatter about the glass's. The melts were cooled under a load, which was chosen to bring six trial glasses near their measured densities. So fast a quench leaves more disorder than a real glass has, and the composition may really crystallise or unmix. VASP then calculated the cells in r²SCAN+rVV10 at one k-point, without spin. A cell counts as relaxed if no force is over 0.15 eV/Å. A learned potential proposes how the ions follow a strain or a field, and directions in which it slides are pinned. That can leave one cell's modulus a fifth too high. The moduli are Voigt's averages, an upper bound. Neighbours are counted within 0.4 Å of the sum of their covalent radii but not across four-membered rings, and their means are over the atoms. The mean bond length averages each kind of bond's median. The formation energy is from the elements' crystals and molecules, whose runs had their own cutoff and k-meshes, with no correction. The electrons' responses are plain r²SCAN's. The spectrum is of independent electrons on a finer mesh, with the empty bands raised by HSE06's shift. Tauc's line is fitted where α is 100,000 to 400,000 per cm. The index is at 1550 nm, from that spectrum alone. The index leaves out the defects' absorption, below the Tauc gap or under 0.25 eV in r²SCAN. A nearly gapless cell's index can be a fifth from the others'.", "check_against_measurements": {"summary": "Against measurements on chalcogenide films and glasses, this method's mean error, and its root-mean-square error in a change, were: density 3% low and 4% (32 cases, and 1 with no value); Young's modulus 14% low and 20% (32 cases); index 7% high and 11% (18 cases); dielectric constant κ 4% high and 24% (8 cases, and 2 with no value); Tauc gap 22% low and 29% (27 cases). Over amorphous materials of all sorts, they were 1% high and 2% for 50 bond lengths, and 1% high and 13% for 53 coordination numbers. Between like materials the Tauc gap did no better than predicting no change. There were too few cases to judge dielectric constant κ. No formation energy or thermal conductivity was compared.", "properties": {"density": {"bar": "met", "least_change_taken_as_resolved": "10%"}, "Young's modulus": {"bar": "missed, with an error in a change of 20%, against a bar of 13% and 44% for predicting no change", "least_change_taken_as_resolved": "22%"}, "refractive index": {"bar": "missed, with an error in a change of 11%, against a bar of 3.5% and 22% for predicting no change", "least_change_taken_as_resolved": "13%"}, "mean bond length": {"bar": "missed, with an error in a change of 2.7% among films, against a bar of 2% and 22% for predicting no change", "least_change_taken_as_resolved": "4%"}, "mean coordination number": {"bar": "missed, with an error in a change of 13% (15% among films), against a bar of 10% and 69% for predicting no change", "least_change_taken_as_resolved": "17%"}}, "failed": {"Tauc gap, between like materials": "an error in a change of 29%, against a bar of 9% and 24% for predicting no change"}}, "atoms_in_the_cell": {"Ge": 10, "S": 33, "Se": 57}, "density_g_per_cm3": 3.567, "youngs_modulus_gpa": 12.945, "mean_coordination": 2.2, "mean_bond_length_angstrom": 2.277, "formation_energy_ev_per_atom": -0.011, "static_dielectric_constant": 6.597, "refractive_index": 2.38, "tauc_gap_ev": 1.85, "bulk_modulus_gpa": 9.516, "shear_modulus_gpa": 5.083, "electronic_dielectric_constant": 5.727, "hse06_gap_between_levels_at_gamma_ev": 1.965, "failures": [], "structure_from_the_learned_potential": {"cubic_cell_side_angstrom": 14.338, "positions_angstrom": {"Ge": [[8.646, 9.53, 1.609], [3.635, 0.951, 13.119], [0.497, 11.223, 1.47], [1.365, 13.354, 3.896], [0.501, 9.734, 4.607], [8.149, 6.287, 8.07], [4.313, 4.24, 10.335], [10.708, 7.145, 10.788], [3.638, 12.879, 1.407], [5.91, 2.748, 13.243]], "S": [[14.327, 13.273, 2.186], [0.476, 2.005, 0.344], [3.395, 14.073, 3.253], [8.715, 10.162, 6.367], [4.121, 2.546, 0.257], [9.004, 8.346, 11.672], [2.238, 1.694, 11.495], [7.049, 14.091, 2.096], [0.8, 4.72, 9.673], [0.689, 0.692, 5.198], [5.786, 4.599, 11.994], [1.517, 11.624, 5.296], [12.008, 4.854, 5.08], [10.756, 5.324, 12.086], [8.275, 9.219, 9.981], [3.504, 2.182, 9.97], [11.435, 10.686, 8.524], [7.572, 4.287, 8.876], [2.54, 13.557, 13.905], [1.028, 5.386, 6.232], [9.657, 10.804, 3.129], [8.47, 10.999, 14.226], [2.237, 3.808, 6.827], [4.264, 4.936, 4.398], [10.43, 10.902, 13.72], [1.262, 8.068, 0.493], [6.124, 11.016, 4.538], [11.29, 12.377, 0.608], [13.126, 3.068, 14.301], [10.576, 2.973, 2.449], [10.066, 7.941, 0.796], [6.763, 9.702, 6.005], [1.658, 13.785, 8.24]], "Se": [[3.745, 8.572, 5.674], [5.456, 4.38, 8.22], [10.447, 0.602, 11.407], [14.019, 5.603, 2.554], [8.132, 1.049, 7.564], [6.715, 7.916, 9.148], [13.251, 5.191, 6.889], [2.803, 10.684, 1.706], [8.051, 6.303, 5.676], [8.947, 6.109, 1.322], [3.463, 9.605, 9.138], [14.078, 6.456, 0.4], [10.022, 9.364, 4.763], [6.091, 4.269, 3.458], [3.223, 7.15, 14.335], [6.848, 6.836, 0.551], [13.428, 9.79, 2.725], [11.354, 1.927, 0.61], [8.761, 13.42, 10.725], [3.084, 7.756, 7.82], [8.346, 0.654, 0.554], [1.714, 12.63, 10.182], [14.082, 2.12, 3.798], [12.86, 13.037, 13.595], [2.457, 5.807, 10.603], [11.801, 3.9, 10.753], [5.357, 13.746, 8.812], [12.849, 8.183, 10.861], [6.401, 13.03, 5.348], [14.031, 3.686, 11.351], [12.132, 6.581, 3.749], [11.227, 1.332, 5.697], [1.382, 2.795, 2.233], [6.588, 8.484, 2.207], [9.136, 13.459, 8.412], [3.174, 3.037, 5.003], [0.316, 1.125, 8.581], [4.814, 11.58, 11.744], [5.773, 0.629, 12.188], [7.721, 4.028, 5.149], [3.797, 8.039, 12.25], [12.202, 10.441, 10.591], [5.508, 9.651, 12.767], [1.233, 10.45, 9.662], [5.947, 12.447, 1.08], [12.538, 0.14, 8.415], [2.09, 8.027, 4.153], [10.431, 6.731, 8.462], [9.915, 2.552, 7.222], [4.468, 13.306, 6.699], [13.638, 9.045, 6.505], [9.963, 1.285, 3.718], [6.214, 11.778, 9.729], [14.217, 11.1, 13.52], [7.859, 2.943, 0.222], [13.016, 11.279, 7.167], [12.359, 13.821, 10.698]]}}, "structure_relaxed_by_dft": {"cubic_cell_side_angstrom": 14.304, "positions_angstrom": {"Ge": [[8.6, 9.582, 1.601], [3.632, 0.941, 13.121], [0.525, 11.13, 1.519], [1.357, 13.273, 3.924], [0.54, 9.661, 4.65], [8.075, 6.326, 8.071], [4.214, 4.295, 10.364], [10.711, 7.103, 10.751], [3.628, 12.832, 1.444], [5.887, 2.798, 13.228]], "S": [[14.301, 13.201, 2.19], [0.421, 1.878, 0.331], [3.375, 14.053, 3.273], [8.748, 10.259, 6.348], [4.109, 2.546, 0.293], [9.062, 8.364, 11.649], [2.214, 1.656, 11.502], [7.052, 14.075, 2.084], [0.725, 4.727, 9.598], [0.668, 0.694, 5.181], [5.736, 4.661, 11.992], [1.556, 11.557, 5.346], [11.991, 4.773, 5.006], [10.744, 5.256, 12.031], [8.342, 9.24, 9.95], [3.475, 2.204, 9.993], [11.393, 10.648, 8.504], [7.475, 4.326, 8.872], [2.546, 13.476, 13.873], [1.051, 5.374, 6.296], [9.664, 10.863, 3.104], [8.409, 10.978, 14.113], [2.27, 3.785, 6.787], [4.147, 4.839, 4.162], [10.363, 10.931, 13.566], [1.278, 7.974, 0.547], [6.13, 11.152, 4.587], [11.203, 12.387, 0.527], [13.065, 2.955, 14.142], [10.582, 2.952, 2.406], [10.005, 7.955, 0.847], [6.779, 9.839, 6.055], [1.668, 13.723, 8.196]], "Se": [[3.834, 8.471, 5.582], [5.361, 4.421, 8.224], [10.546, 0.548, 11.503], [13.836, 5.465, 2.424], [8.13, 1.053, 7.657], [6.704, 7.977, 9.169], [13.212, 5.144, 6.834], [2.847, 10.625, 1.788], [8.063, 6.357, 5.67], [8.815, 6.157, 1.386], [3.552, 9.572, 9.083], [13.994, 6.422, 0.33], [9.993, 9.398, 4.733], [6.101, 4.219, 3.42], [3.21, 7.084, 14.222], [6.737, 6.928, 0.642], [13.401, 9.727, 2.778], [11.301, 1.874, 0.571], [8.817, 13.376, 10.803], [3.242, 7.711, 7.759], [8.292, 0.686, 0.505], [1.729, 12.56, 10.134], [13.967, 2.011, 3.723], [12.892, 12.949, 13.576], [2.328, 5.805, 10.648], [11.703, 3.826, 10.639], [5.364, 13.801, 8.893], [12.873, 8.114, 10.752], [6.412, 13.155, 5.408], [13.935, 3.56, 11.18], [12.02, 6.525, 3.716], [11.204, 1.243, 5.646], [1.307, 2.748, 2.17], [6.543, 8.617, 2.296], [9.143, 13.408, 8.482], [3.07, 3.005, 4.891], [0.372, 1.127, 8.6], [4.835, 11.579, 11.739], [5.786, 0.667, 12.185], [7.675, 4.08, 5.155], [3.68, 8.045, 12.132], [12.185, 10.375, 10.549], [5.467, 9.583, 12.69], [1.301, 10.386, 9.531], [5.941, 12.473, 1.041], [12.546, 0.195, 8.443], [2.096, 7.946, 4.128], [10.384, 6.7, 8.427], [9.935, 2.511, 7.173], [4.478, 13.43, 6.748], [13.666, 9.0, 6.573], [9.977, 1.23, 3.648], [6.241, 11.808, 9.741], [14.167, 10.951, 13.544], [7.846, 2.997, 0.233], [13.029, 11.245, 7.192], [12.432, 13.736, 10.706]]}}, "run_times": ["melt and quench on a learned NEP in LAMMPS, and an anneal on PET-MAD-S 1.6, 6 runs (100 atoms): 660 to 834 s each on 4 vCPUs (Intel Xeon).", "r²SCAN+rVV10 relaxation in VASP, 6 runs (100 atoms): 384 to 5,780 s each on 16 vCPUs (AMD EPYC, Intel Xeon).", "r²SCAN response to a field in VASP, 3 runs (100 atoms): 1,317 to 2,269 s each on 16 vCPUs (AMD EPYC, Intel Xeon).", "r²SCAN+rVV10 force constants in VASP, 3 runs (100 atoms): 550 to 756 s each on 16 vCPUs (AMD EPYC, Intel Xeon).", "r²SCAN+rVV10 elastic constants in VASP, 6 runs (100 atoms): 978 to 1,594 s each on 16 vCPUs (AMD EPYC).", "HSE06 levels in VASP, 4 runs (100 atoms): 236 to 313 s each on 16 vCPUs (AMD EPYC, Intel Xeon).", "r²SCAN optical spectrum in VASP, 4 runs (100 atoms): 496 to 1,413 s each on 16 vCPUs (AMD EPYC, Intel Xeon).", "r²SCAN response to a field in VASP, with no result: 3,800 s on 16 vCPUs (Intel Xeon)."]}